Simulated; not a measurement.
{"material": "amorphous Sb₄₈Ge₁₆Te₃₆", "nominal_atomic_percent": {"Ge": 16.0, "Sb": 48.0, "Te": 36.0}, "how_its_cells_were_made": "A learned potential (a NEP) cooled 6 melts of about 100 atoms (starting temperature 1200 K) at 0.7 to 6.3 K/ps, under 0.3 GPa, and another, PET-MAD, annealed them. VASP, in r²SCAN+rVV10 without spin, then relaxed each glass's atoms and volume at 0 K. The melts were cooled under a load, which was chosen to bring six trial glasses near their measured densities. So fast a quench leaves more disorder than a real glass has, and the composition may really crystallise or unmix.", "cell": "Number 2 of 6. One cell's values scatter about the glass's.", "atoms_in_the_cell": {"Ge": 16, "Sb": 48, "Te": 36}, "structure": {"method": "A learned potential's quench, last relaxed in r²SCAN+rVV10 by our DFT code.", "cubic_cell_side_angstrom": 14.964, "positions_angstrom": {"Ge": [[1.36, 14.49, 5.74], [11.57, 1.39, 7.2], [5.19, 4.37, 6.86], [2.97, 6.22, 3.95], [4.15, 8.32, 11.11], [4.83, 6.5, 5.58], [12.89, 9.02, 5.79], [2.28, 5.55, 10.12], [7.62, 2.33, 1.94], [4.18, 6.92, 9.14], [11.53, 8.44, 14.12], [6.96, 9.01, 1.65], [5.18, 13.21, 13.54], [7.81, 1.98, 14.41], [10.6, 0.58, 5.04], [9.78, 2.25, 3.35]], "Sb": [[5.75, 4.79, 9.46], [2.06, 3.17, 13.29], [6.21, 11.88, 4.5], [9.86, 11.97, 7.03], [14.84, 8.94, 7.66], [4.44, 0.13, 0.34], [13.46, 5.04, 6.23], [11.13, 4.28, 14.53], [4.24, 11.37, 0.35], [0.69, 6.95, 11.8], [5.76, 11.57, 9.21], [11.98, 12.48, 11.88], [3.11, 12.9, 3.09], [4.22, 8.6, 7.05], [3.73, 0.34, 4.68], [7.43, 0.3, 7.9], [5.24, 2.53, 13.96], [6.82, 2.74, 5.53], [1.65, 0.28, 13.31], [11.8, 5.76, 8.48], [9.22, 3.3, 12.58], [5.71, 3.8, 3.11], [6.91, 9.2, 7.97], [8.25, 10.03, 5.56], [10.63, 7.98, 6.68], [1.68, 3.94, 4.41], [5.18, 1.72, 11.16], [13.97, 2.57, 7.7], [8.53, 5.08, 5.9], [8.54, 14.03, 5.53], [1.33, 8.33, 3.52], [13.19, 7.93, 9.79], [5.1, 8.64, 14.63], [14.04, 12.65, 8.19], [2.46, 2.81, 10.51], [14.51, 4.52, 13.02], [8.56, 7.45, 11.84], [13.63, 10.23, 2.32], [7.76, 12.56, 13.33], [13.49, 7.62, 3.58], [0.57, 13.18, 1.71], [1.52, 7.51, 0.71], [12.45, 14.36, 3.47], [3.25, 2.31, 2.64], [9.12, 14.67, 14.73], [8.84, 5.42, 0.89], [12.89, 0.89, 13.77], [12.17, 11.65, 5.27]], "Te": [[9.43, 2.26, 8.5], [11.83, 1.8, 1.77], [14.71, 5.33, 0.86], [13.08, 3.64, 10.18], [10.32, 10.3, 12.67], [14.25, 11.28, 10.71], [1.21, 14.48, 8.39], [8.33, 5.95, 9.43], [4.03, 14.05, 11.29], [11.55, 6.33, 12.55], [11.83, 14.31, 8.87], [0.84, 6.33, 7.2], [0.38, 0.94, 0.84], [10.56, 4.66, 3.98], [8.07, 13.19, 9.82], [6.34, 9.45, 12.1], [1.55, 11.83, 14.35], [7.07, 6.93, 4.31], [10.93, 11.04, 2.78], [10.76, 9.38, 9.07], [6.68, 14.83, 2.14], [7.14, 5.65, 13.54], [4.79, 9.65, 3.41], [10.38, 0.64, 12.24], [1.29, 11.97, 5.13], [2.43, 10.12, 10.97], [4.86, 12.8, 6.82], [13.89, 9.5, 14.56], [2.85, 3.15, 6.91], [3.48, 6.21, 12.58], [14.45, 0.29, 11.44], [3.95, 6.11, 1.5], [9.86, 8.01, 1.15], [14.4, 1.05, 4.69], [12.69, 13.13, 14.52], [7.69, 11.5, 1.04]]}}, "density": {"method": "The volume that VASP's r²SCAN+rVV10 gave after the learned potential's quench.", "known_error": "It was about 4% under the measured density in 32 chalcogenide glasses and films.", "g_per_cm3": 5.75}, "thermal_conductivity": {"method": "Calculated by the harmonic theory of Allen and Feldman, in r²SCAN+rVV10 without spin, by our plane-wave PAW DFT code. That relaxed the cell's atoms again at its volume, to 0.003 eV/Å, and found its force constants by perturbation theory, at 300 eV and Γ. They were interpolated to 4×4×4 wavevectors. The long-ranged forces of the Born charges are left out in this cell, where the filled and empty levels at that k-point, which may be a defect's, lie within 0.5 eV, and the levels there are smeared by 0.05 eV. A mode's diffusivity sums its couplings to the others by the heat flux, and we gave that sum's delta function a Gaussian's standard deviation of 0.29 meV, which is four spacings of the lower half of the modes. The modes have Bose–Einstein statistics, and the structure is frozen at every temperature. Anharmonicity, the long free paths of sound waves, any electrons' heat and a film's interfaces are left out.", "known_error": "It usually reads low, and it failed its check on changes. For about 35 chalcogenide glasses and films at room temperature, it gave a median of about 0.75 of the measured value, and 0.6 to 1.15 for eight in ten. Most bulk selenides read about 0.7, as did Ge₂Sb₂Te₅, the best-measured film, while one laboratory's films and two Te-rich glasses mostly read high. It followed the changes among bulk Ge–Ga–Se glasses, but among like tellurides it did worse than assuming none. Other temperatures are unchecked, and many such glasses soften or crystallise below 600 K.", "at_300_k_w_per_m_k": 0.14, "along_x_y_and_z_at_300_k_w_per_m_k": [0.145, 0.148, 0.127], "by_temperature_w_per_m_k": {"100 K": 0.133, "150 K": 0.137, "200 K": 0.139, "250 K": 0.14, "300 K": 0.14, "400 K": 0.141, "500 K": 0.141, "600 K": 0.141}}, "notes_on_the_results": {"remarks": ["3 of the 6 melts showed Bragg peaks at first, and ended amorphous only when cooled again, faster."]}, "run_times": ["r²SCAN+rVV10 relaxation, perturbation theory and Allen–Feldman sums in our DFT code (100 atoms): 2,929 s on 16 vCPUs (AMD EPYC)."]}